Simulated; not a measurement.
{"formula": "FeSi64", "space_group": "P-43m", "property": "Bader charges", "method": {"name": "r²SCAN, with Bader's analysis of the density", "program": "our DFT code", "known_error": "In our tests on over 100 crystals, our DFT code's and VASP's mean charges of an element differed by 0.01 e in the median, and by about 0.3 e at most, in perchlorates, where our DFT code's match a calculation with all the electrons."}, "notes": ["Sites are numbered by element in the order of the structure's list, and are given only where an element's atoms differ by 0.05 e or more.", "A Bader charge is not an oxidation state: in a salt it's usually smaller, and in an alloy it also counts how the atoms share the space.", "Our own script averages the atoms' charges, and gives any maximum of the density on a bond between two like atoms of a non-metal or metalloid to those atoms.", "The remaining notes are on the crystal's structure and ground state.", "r²SCAN puts the magnetic metals Cr, Fe and Co too low in energy beside many of their compounds, so one that has been made can seem unstable, most of all where that element is among its competing phases.", "In an intermetallic compound, boride, carbide or silicide of a transition metal, the gap in r²SCAN can be too wide as well as too narrow.", "r²SCAN can choose the wrong magnetic order, or give one to a crystal that really has none."], "structure": {"cell": {"a": 10.889}, "sites": [["Fe", "1a", 0, 0, 0], ["Si", "4e", 0.1267, 0.1267, 0.1267], ["Si", "4e", 0.2511, 0.2511, 0.2511], ["Si", "4e", 0.6249, 0.6249, 0.6249], ["Si", "4e", 0.7498, 0.7498, 0.7498], ["Si", "6f", 0.2505, 0, 0], ["Si", "6g", 0.25, 0.5, 0.5], ["Si", "12h", 0.2496, 0.5, 0], ["Si", "12i", 0.1252, 0.1252, 0.6255], ["Si", "12i", 0.3752, 0.3752, 0.1245]], "relaxed_in": "r²SCAN", "starting_structure": "a calculated one from the Open Quantum Materials Database"}, "values": {"mean_charges_e": {"Fe": 0.23, "Si": 0.0}, "charges_of_unlike_sites_e": {"Si1": -0.07, "Si2": 0.04, "Si3": 0.0, "Si4": 0.01, "Si5": -0.08, "Si6": 0.0, "Si7": 0.01, "Si8": 0.02, "Si9": 0.0}, "mean_basin_volumes_Å3": {"Fe": 12.6, "Si": 20.0}}, "ground_state": {"method": "r²SCAN", "program": "our DFT code", "energy_above_hull_meV_per_atom": 37, "magnetic_order": "antiferromagnetic"}, "run_times": {"this_property": ["Our DFT code, r²SCAN single point with Bader charges (130 atoms, 16 k-points, spin-polarised): 4.6 min on 16 vCPUs (AMD EPYC)."]}}